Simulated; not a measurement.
{"material": "PbZr₀.₅Sn₀.₅O₃/PbZrO₃ on PbZrO₃(001)", "family": "junctions of perovskite oxides", "design": {"substrate": "PbZrO3", "face": "001", "first": "PbZr0.5Sn0.5O3", "second": "PbZrO3"}, "junction": "PbZr₀.₅Sn₀.₅O₃/PbZrO₃ on PbZrO₃(001)", "structure": "perovskite", "substrate": "PbZrO₃", "face": "(001)", "method": {"program": "dft", "version": "0.2.0 for most permittivities and relaxations of superlattices", "settings": "PAW at 520 eV. Each layer is relaxed in r²SCAN as a strained bulk crystal. Its band edges are those of a dielectric-dependent hybrid, which is PBE0 with its share of exact exchange set once to the inverse of the layer's electronic permittivity in r²SCAN. r²SCAN adds the shifts from a finer k-mesh and from spin–orbit coupling. The potentials at the atoms of an r²SCAN superlattice line up the two layers, whose middles are held while the interfaces relax, and the barriers are the mean of its two interfaces'."}, "check_against_measurements": {"summary": "The barrier for holes was compared with five measured junctions (Schafranek et al., 2011; Treske et al., 2015; Baniecki et al., 2017; Kim et al., 2019; Hoffmann et al., 2026), which are too few for a verdict. Two of the five are photoemission values that their authors think 0.3 and 0.4 eV too small, and two more junctions were left out since laboratories disagree. Its mean error was 0.58 eV in a value, more than the measured values' mean size of 0.34 eV, and 0.43 eV in a change between two junctions, which beats predicting no change (0.73 eV) only through one of the five. Two barriers calculated as 1.1 eV were measured as 0.16 and 0.30 eV, and one calculated as −0.54 eV as 0.15 eV. HSE06, which hadn't been chosen beforehand, did better on the same five, with 0.37 eV in a value and 0.16 eV in a change. The barrier for electrons did worse than predicting no change, with a mean error of 1.2 eV on six junctions, whose values were derived from valence offsets and gaps, or from tunnelling fits that their authors call underestimates (Kim et al., 2017 and 2019; Cho et al., 2021). Alloys and the gaps are unchecked.", "properties": {"barrier for holes": {"bar": "missed, with too few cases, an error in a change of 0.43 eV, against a bar of 0.35 and 0.73 for predicting no change, and an error in a value of 0.58 eV, against a bar of 0.17", "least_change_taken_as_resolved": "0.75 eV"}}, "failed": {"barrier for electrons": "an error in a change of 0.83 eV, against a bar of 0.13 and 0.27 for predicting no change"}}, "warnings": "An alloy is one small ordered cell, the interfaces are undoped, and the atoms don't vibrate. Whether a layer could be grown, or would relax its strain, separate or take another structure, is untested. Each bulk layer keeps a centre of inversion, so a ferroelectric is calculated unpolarised. The superlattice's free planes can polarise. In five junctions with a titanate, barring their moves in the plane changed the r²SCAN line-up by up to 0.05 eV. Relaxed in the DFT code's r²SCAN, eleven alloys' lattice constants lay from 0.1% below to 0.8% above the interpolated ones, so an alloy's strains can be out by that much. Two B cations in equal amounts are in rock-salt order, whose gap may be far from a random alloy's. The layers share an AO plane at one interface and a BO₂ plane at the other, and the barriers are the mean of the two. Those planes leave no charge even where the cations' valences differ, so any electron gas is left out.", "definitions": "The barrier for electrons is the second layer's conduction edge less the first's, and that for holes is the first's valence edge less the second's. Of the four methods, the last is the result, and the only one that the check against measurements speaks of. The substrate only sets the lattice in the plane. Strain is positive under tension, against a lattice that in an alloy is interpolated linearly between calculated ones.", "barriers_from_the_first_layer_into_the_second_eV": {"r²SCAN": {"electrons": 0.323, "holes": -0.058}, "HSE06": {"electrons": 0.342, "holes": -0.102}, "dielectric-dependent hybrid": {"electrons": 0.319, "holes": -0.117}, "that hybrid with spin–orbit coupling": {"electrons": 0.3, "holes": -0.118}}, "calculated_alignment": "staggered (type II)", "layers": [{"material": "PbZr₀.₅Sn₀.₅O₃", "is_an_ordered_model_of_an_alloy": true, "strains_along_the_cell_vectors_in_the_plane_percent": [0.76, 0.76], "principal_strains_in_the_plane_percent": [0.76, 0.76], "strain_along_the_growth_percent": -0.95, "mean_bonds_A": {"Zr–O": 2.101, "Sn–O": 2.071}, "mean_B_O_B_angles_degrees": {"in the plane": 161.3, "across the plane": 158.5}, "electronic_permittivity_r2scan": 5.69, "share_of_exact_exchange": 0.176, "orbitals_of_the_edges_r2scan": {"valence": {"O 2p": 0.751, "Pb 6s": 0.234, "Pb 6p": 0.007}, "conduction": {"O 2s": 0.171, "O 2p": 0.058, "Zr 5s": 0.007, "Zr 4d": 0.052, "Sn 5s": 0.011, "Pb 6p": 0.696}}, "gap_eV": {"r²SCAN": 2.855, "HSE06": 3.466, "dielectric-dependent hybrid": 3.624, "that hybrid with spin–orbit coupling": 3.312}, "structure_before_relaxing_A": {"symbols": ["O", "O", "O", "O", "O", "O", "O", "O", "O", "O", "O", "O", "Zr", "Sn", "Sn", "Zr", "Pb", "Pb", "Pb", "Pb"], "cell": [[5.846, 0.0, 0.0], [0.0, 5.846, 0.0], [0.0, 0.0, 8.168886]], "positions": [[1.31535, 1.60765, -0.204204], [4.23835, 1.31535, 0.204204], [1.60765, 4.53065, -0.204204], [4.53065, 4.23835, 0.204204], [0.292326, 0.0, 2.042222], [2.630674, 2.923, 2.042222], [1.31535, 1.60765, 4.288647], [4.23835, 1.31535, 3.880239], [1.60765, 4.53065, 4.288647], [4.53065, 4.23835, 3.880239], [-0.292326, 0.0, 6.126665], [3.215326, 2.923, 6.126665], [0.0, 0.0, 0.0], [2.923, 2.923, 0.0], [0.0, 0.0, 4.084443], [2.923, 2.923, 4.084443], [2.923, 0.0, 2.042222], [0.0, 2.923, 2.042222], [2.923, 0.0, 6.126665], [0.0, 2.923, 6.126665]]}, "structure_after_relaxing_A": {"symbols": ["O", "O", "O", "O", "O", "O", "O", "O", "O", "O", "O", "O", "Zr", "Sn", "Sn", "Zr", "Pb", "Pb", "Pb", "Pb"], "cell": [[5.846, 0.0, 0.0], [0.0, 5.846, 0.0], [-0.014139, 0.0, 8.127729]], "positions": [[1.380451, 1.549967, 7.804661], [4.29051, 1.390824, 0.317675], [1.541352, 4.455176, 7.810054], [4.45141, 4.296033, 0.323068], [0.381942, 0.009545, 2.046915], [2.533988, 2.932545, 2.016949], [1.36044, 1.532176, 4.381539], [4.310521, 1.373033, 3.740797], [1.52134, 4.472967, 4.386932], [4.471421, 4.313824, 3.746189], [5.449919, -0.009545, 6.080813], [3.297873, 2.913455, 6.11078], [0.0, 0.0, 0.0], [2.923, 2.923, 0.0], [-0.007069, 0.0, 4.063864], [2.915931, 2.923, 4.063864], [3.00802, -0.019056, 2.027388], [-0.092089, 2.903944, 2.036476], [2.823842, 0.019056, 6.100341], [0.07795, 2.942056, 6.091253]]}}, {"material": "PbZrO₃", "is_an_ordered_model_of_an_alloy": false, "strains_along_the_cell_vectors_in_the_plane_percent": [0.0, 0.0], "principal_strains_in_the_plane_percent": [0.0, 0.0], "strain_along_the_growth_percent": -0.1, "mean_bonds_A": {"Zr–O": 2.107}, "mean_B_O_B_angles_degrees": {"in the plane": 157.4, "across the plane": 157.4}, "electronic_permittivity_r2scan": 5.93, "share_of_exact_exchange": 0.169, "orbitals_of_the_edges_r2scan": {"valence": {"O 2p": 0.764, "Pb 6s": 0.226, "Pb 6p": 0.005}, "conduction": {"O 2s": 0.13, "O 2p": 0.056, "Zr 4s": 0.01, "Zr 5s": 0.012, "Zr 4d": 0.181, "Pb 6p": 0.611}}, "gap_eV": {"r²SCAN": 3.12, "HSE06": 3.706, "dielectric-dependent hybrid": 3.826, "that hybrid with spin–orbit coupling": 3.495}, "structure_before_relaxing_A": {"symbols": ["O", "O", "O", "O", "O", "O", "O", "O", "O", "O", "O", "O", "Zr", "Zr", "Zr", "Zr", "Pb", "Pb", "Pb", "Pb"], "cell": [[5.846, 0.0, 0.0], [0.0, 5.846, 0.0], [0.0, 0.0, 8.267]], "positions": [[1.31535, 1.60765, -0.206687], [4.23835, 1.31535, 0.206687], [1.60765, 4.53065, -0.206687], [4.53065, 4.23835, 0.206687], [0.292283, 0.0, 2.06675], [2.630717, 2.923, 2.06675], [1.31535, 1.60765, 4.340187], [4.23835, 1.31535, 3.926813], [1.60765, 4.53065, 4.340187], [4.53065, 4.23835, 3.926813], [-0.292283, 0.0, 6.20025], [3.215283, 2.923, 6.20025], [0.0, 0.0, 0.0], [2.923, 2.923, 0.0], [0.0, 0.0, 4.1335], [2.923, 2.923, 4.1335], [2.923, 0.0, 2.06675], [0.0, 2.923, 2.06675], [2.923, 0.0, 6.20025], [0.0, 2.923, 6.20025]]}, "structure_after_relaxing_A": {"symbols": ["O", "O", "O", "O", "O", "O", "O", "O", "O", "O", "O", "O", "Zr", "Zr", "Zr", "Zr", "Pb", "Pb", "Pb", "Pb"], "cell": [[5.846, 0.0, 0.0], [0.0, 5.846, 0.0], [0.0, 0.0, 8.258414]], "positions": [[1.268742, 1.652184, 7.945999], [4.191742, 1.270816, 0.312415], [1.654258, 4.575184, 7.945999], [4.577258, 4.193816, 0.312415], [0.409885, 0.046191, 2.064603], [2.513115, 2.969191, 2.064603], [1.268742, 1.652184, 4.441622], [4.191742, 1.270816, 3.816792], [1.654258, 4.575184, 4.441622], [4.577258, 4.193816, 3.816792], [5.436115, -0.046191, 6.19381], [3.332885, 2.876809, 6.19381], [0.0, -0.0, 0.0], [2.923, 2.923, 0.0], [0.0, -0.0, 4.129207], [2.923, 2.923, 4.129207], [2.966443, -0.073087, 2.064603], [-0.043443, 2.849913, 2.064603], [2.879557, 0.073087, 6.19381], [0.043443, 2.996087, 6.19381]]}}], "superlattice": {"thicknesses_A": {"PbZr₀.₅Sn₀.₅O₃": 22.4, "PbZrO₃": 26.8}, "atoms_held": [1, 3, 6, 8, 11, 14, 17, 20, 23, 26, 29, 31, 34, 36, 39, 42, 45, 48, 51, 53, 56, 59, 63, 66, 70, 73, 76, 79, 82, 85, 89, 92, 95, 98, 102, 105, 108, 111, 115, 118], "structure_before_relaxing_A": {"symbols": ["O", "O", "O", "O", "O", "O", "O", "O", "O", "O", "O", "O", "O", "O", "O", "O", "O", "O", "O", "O", "O", "O", "O", "O", "O", "O", "O", "O", "O", "O", "O", "O", "O", "Zr", "Zr", "Zr", "Sn", "Sn", "Sn", "Sn", "Sn", "Zr", "Zr", "Zr", "Pb", "Pb", "Pb", "Pb", "Pb", "Pb", "Pb", "Pb", "Pb", "Pb", "Pb", "O", "O", "O", "O", "O", "O", "O", "O", "O", "O", "O", "O", "O", "O", "O", "O", "O", "O", "O", "O", "O", "O", "O", "O", "O", "O", "O", "O", "O", "O", "O", "O", "O", "O", "O", "O", "O", "O", "O", "Zr", "Zr", "Zr", "Zr", "Zr", "Zr", "Zr", "Zr", "Zr", "Zr", "Zr", "Zr", "Zr", "Pb", "Pb", "Pb", "Pb", "Pb", "Pb", "Pb", "Pb", "Pb", "Pb", "Pb", "Pb", "Pb"], "cell": [[5.846, 0.0, 0.0], [0.0, 5.846, 0.0], [-0.038882, 0.0, 49.1911]], "positions": [[1.355708, 1.549967, 48.868032], [1.380451, 1.549967, 7.804661], [1.366312, 1.549967, 15.93239], [4.276371, 1.390824, 8.445404], [4.262232, 1.390824, 16.573133], [1.516609, 4.455176, 48.873425], [1.541352, 4.455176, 7.810054], [1.527213, 4.455176, 15.937783], [4.437271, 4.296033, 8.450797], [4.423132, 4.296033, 16.578526], [0.381942, 0.009545, 2.046915], [0.367803, 0.009545, 10.174644], [0.353664, 0.009545, 18.302373], [2.533988, 2.932545, 2.016949], [2.519849, 2.932545, 10.144678], [2.50571, 2.932545, 18.272407], [1.36044, 1.532176, 4.381539], [1.346301, 1.532176, 12.509268], [1.332162, 1.532176, 20.636997], [4.310521, 1.373033, 3.740797], [4.296382, 1.373033, 11.868526], [4.282243, 1.373033, 19.996255], [1.52134, 4.472967, 4.386932], [1.507201, 4.472967, 12.514661], [1.493062, 4.472967, 20.64239], [4.471421, 4.313824, 3.746189], [4.457282, 4.313824, 11.873918], [4.443143, 4.313824, 20.001647], [5.449919, 5.836455, 6.080813], [5.43578, 5.836455, 14.208542], [3.297873, 2.913455, 6.11078], [3.283734, 2.913455, 14.238509], [3.269595, 2.913455, 22.366238], [-0.0, -0.0, 0.0], [5.831861, -0.0, 8.127729], [5.817722, -0.0, 16.255458], [2.908861, 2.923, 8.127729], [2.894722, 2.923, 16.255458], [5.838931, -0.0, 4.063864], [5.824792, -0.0, 12.191593], [5.810653, -0.0, 20.319322], [2.915931, 2.923, 4.063864], [2.901792, 2.923, 12.191593], [2.887653, 2.923, 20.319322], [3.00802, 5.826944, 2.027388], [2.993881, 5.826944, 10.155117], [2.979742, 5.826944, 18.282846], [5.753911, 2.903944, 2.036476], [5.739772, 2.903944, 10.164205], [5.725633, 2.903944, 18.291934], [2.823842, 0.019056, 6.100341], [2.809703, 0.019056, 14.22807], [0.07795, 2.942056, 6.091253], [0.063811, 2.942056, 14.218982], [0.049672, 2.942056, 22.346711], [1.22986, 1.652184, 24.103443], [1.22986, 1.652184, 32.361857], [1.22986, 1.652184, 40.620271], [4.15286, 1.270816, 24.728273], [4.15286, 1.270816, 32.986687], [4.15286, 1.270816, 41.245101], [4.191742, 1.270816, 0.312415], [1.615376, 4.575184, 24.103443], [1.615376, 4.575184, 32.361857], [1.615376, 4.575184, 40.620271], [4.538376, 4.193816, 24.728273], [4.538376, 4.193816, 32.986687], [4.538376, 4.193816, 41.245101], [4.577258, 4.193816, 0.312415], [0.371003, 0.046191, 26.480461], [0.371003, 0.046191, 34.738875], [0.371003, 0.046191, 42.997289], [2.474233, 2.969191, 26.480461], [2.474233, 2.969191, 34.738875], [2.474233, 2.969191, 42.997289], [1.22986, 1.652184, 28.85748], [1.22986, 1.652184, 37.115894], [1.22986, 1.652184, 45.374308], [4.15286, 1.270816, 28.23265], [4.15286, 1.270816, 36.491064], [4.15286, 1.270816, 44.749478], [1.615376, 4.575184, 28.85748], [1.615376, 4.575184, 37.115894], [1.615376, 4.575184, 45.374308], [4.538376, 4.193816, 28.23265], [4.538376, 4.193816, 36.491064], [4.538376, 4.193816, 44.749478], [5.397233, 5.799809, 22.351254], [5.397233, 5.799809, 30.609668], [5.397233, 5.799809, 38.868082], [5.397233, 5.799809, 47.126496], [3.294003, 2.876809, 30.609668], [3.294003, 2.876809, 38.868082], [3.294003, 2.876809, 47.126496], [5.807118, -0.0, 24.415858], [5.807118, -0.0, 32.674272], [5.807118, -0.0, 40.932686], [2.884118, 2.923, 24.415858], [2.884118, 2.923, 32.674272], [2.884118, 2.923, 40.932686], [2.923, 2.923, 0.0], [5.807118, -0.0, 28.545065], [5.807118, -0.0, 36.803479], [5.807118, -0.0, 45.061893], [2.884118, 2.923, 28.545065], [2.884118, 2.923, 36.803479], [2.884118, 2.923, 45.061893], [2.927561, 5.772913, 26.480461], [2.927561, 5.772913, 34.738875], [2.927561, 5.772913, 42.997289], [5.763675, 2.849913, 26.480461], [5.763675, 2.849913, 34.738875], [5.763675, 2.849913, 42.997289], [2.840675, 0.073087, 22.351254], [2.840675, 0.073087, 30.609668], [2.840675, 0.073087, 38.868082], [2.840675, 0.073087, 47.126496], [0.004561, 2.996087, 30.609668], [0.004561, 2.996087, 38.868082], [0.004561, 2.996087, 47.126496]]}, "structure_after_relaxing_A": {"symbols": ["O", "O", "O", "O", "O", "O", "O", "O", "O", "O", "O", "O", "O", "O", "O", "O", "O", "O", "O", "O", "O", "O", "O", "O", "O", "O", "O", "O", "O", "O", "O", "O", "O", "Zr", "Zr", "Zr", "Sn", "Sn", "Sn", "Sn", "Sn", "Zr", "Zr", "Zr", "Pb", "Pb", "Pb", "Pb", "Pb", "Pb", "Pb", "Pb", "Pb", "Pb", "Pb", "O", "O", "O", "O", "O", "O", "O", "O", "O", "O", "O", "O", "O", "O", "O", "O", "O", "O", "O", "O", "O", "O", "O", "O", "O", "O", "O", "O", "O", "O", "O", "O", "O", "O", "O", "O", "O", "O", "O", "Zr", "Zr", "Zr", "Zr", "Zr", "Zr", "Zr", "Zr", "Zr", "Zr", "Zr", "Zr", "Zr", "Pb", "Pb", "Pb", "Pb", "Pb", "Pb", "Pb", "Pb", "Pb", "Pb", "Pb", "Pb", "Pb"], "cell": [[5.846, 0.0, 0.0], [0.0, 5.846, 0.0], [-0.038882, 0.0, 49.1911]], "positions": [[1.247143, 1.64082, 48.874151], [1.380451, 1.549967, 7.804661], [1.378504, 1.54268, 15.946031], [4.276371, 1.390824, 8.445404], [4.27675, 1.406198, 16.558677], [1.60466, 4.571958, 48.912756], [1.541352, 4.455176, 7.810054], [1.521174, 4.452006, 15.931031], [4.437271, 4.296033, 8.450797], [4.40801, 4.308923, 16.575061], [0.361959, 0.151616, 2.045061], [0.367803, 0.009545, 10.174644], [0.351148, -0.103015, 18.301992], [2.539726, 2.759727, 2.032371], [2.519849, 2.932545, 10.144678], [2.524035, 3.061673, 18.268186], [1.381651, 1.514925, 4.403617], [1.346301, 1.532176, 12.509268], [1.348298, 1.50426, 20.596023], [4.317992, 1.383523, 3.758346], [4.296382, 1.373033, 11.868526], [4.322104, 1.409414, 20.057992], [1.49774, 4.450266, 4.350888], [1.507201, 4.472967, 12.514661], [1.466898, 4.440451, 20.63386], [4.483799, 4.310833, 3.778432], [4.457282, 4.313824, 11.873918], [4.409352, 4.344812, 19.992933], [5.451018, 5.848301, 6.085425], [5.43578, 5.836455, 14.208542], [3.291911, 2.817286, 6.116977], [3.283734, 2.913455, 14.238509], [3.261913, 3.089341, 22.360984], [0.00684, -0.034415, -0.01362], [5.831861, 0.0, 8.127729], [5.807351, 0.032313, 16.253221], [2.908861, 2.923, 8.127729], [2.896773, 2.912042, 16.248476], [5.836115, -0.002711, 4.070954], [5.824792, 0.0, 12.191593], [5.812569, 0.014041, 20.319763], [2.937376, 2.990124, 4.079413], [2.901792, 2.923, 12.191593], [2.869522, 2.83809, 20.31188], [2.972295, 6.037264, 2.039827], [2.993881, 5.826944, 10.155117], [2.941907, 5.657704, 18.283807], [5.814493, 2.774664, 2.039769], [5.739772, 2.903944, 10.164205], [5.717252, 3.02588, 18.302702], [2.835843, 0.160323, 6.100618], [2.809703, 0.019056, 14.22807], [0.093507, 2.957292, 6.085365], [0.063811, 2.942056, 14.218982], [-0.021104, 3.101927, 22.359098], [1.227622, 1.644636, 24.166336], [1.22986, 1.652184, 32.361857], [1.236192, 1.644826, 40.603463], [4.149705, 1.258595, 24.673375], [4.15286, 1.270816, 32.986687], [4.162345, 1.277414, 41.216679], [4.203739, 1.289524, 0.269468], [1.600864, 4.553719, 24.128068], [1.615376, 4.575184, 32.361857], [1.604832, 4.563569, 40.635671], [4.534375, 4.188617, 24.703682], [4.538376, 4.193816, 32.986687], [4.54349, 4.189268, 41.221605], [4.575879, 4.19956, 0.245027], [0.357502, -0.162576, 26.477385], [0.371003, 0.046191, 34.738875], [0.329472, 0.166671, 42.992063], [2.523351, 3.100835, 26.482276], [2.474233, 2.969191, 34.738875], [2.483852, 2.769321, 42.985668], [1.247476, 1.634351, 28.826441], [1.22986, 1.652184, 37.115894], [1.248001, 1.635142, 45.357563], [4.160438, 1.274018, 28.278791], [4.15286, 1.270816, 36.491064], [4.158212, 1.279174, 44.755796], [1.611536, 4.565996, 28.854993], [1.615376, 4.575184, 37.115894], [1.597868, 4.56007, 45.306237], [4.528563, 4.201873, 28.244488], [4.538376, 4.193816, 36.491064], [4.528797, 4.202729, 44.779784], [5.444574, 5.676712, 22.35077], [5.422853, 5.71143, 30.606133], [5.397233, 5.799809, 38.868082], [5.405801, 6.000642, 47.11546], [3.295058, 2.996629, 30.612128], [3.294003, 2.876809, 38.868082], [3.249037, 2.741324, 47.107581], [5.799546, 0.038751, 24.412398], [5.807118, 0.0, 32.674272], [5.804418, -0.01227, 40.920458], [2.881606, 2.857287, 24.419789], [2.884118, 2.923, 32.674272], [2.894617, 2.953965, 40.919436], [2.922531, 2.989643, -0.020666], [5.795139, 0.038328, 28.545671], [5.807118, 0.0, 36.803479], [5.81475, -0.041779, 45.05314], [2.889962, 2.885399, 28.558366], [2.884118, 2.923, 36.803479], [2.886488, 2.977795, 45.040044], [2.87198, 5.624823, 26.479511], [2.927561, 5.772913, 34.738875], [2.928598, 5.987624, 42.999487], [5.765964, 3.069262, 26.47272], [5.763675, 2.849913, 34.738875], [5.798163, 2.749198, 42.986199], [2.832248, -0.201872, 22.343221], [2.827271, -0.041901, 30.593704], [2.840675, 0.073087, 38.868082], [2.894746, 0.242814, 47.108788], [-0.010123, 3.068423, 30.606306], [0.004561, 2.996087, 38.868082], [0.008884, 2.784968, 47.110103]]}}, "run_times": ["r²SCAN relaxation of a strained layer in the DFT code, 4 runs (20 atoms): 27 to 84 s each on 16 vCPUs (AMD EPYC, Intel Xeon).", "r²SCAN bands and permittivity of a strained layer in the DFT code, 2 runs (20 atoms): 106 to 171 s each on 16 vCPUs (Intel Xeon).", "r²SCAN, HSE06, dielectric-dependent hybrid and spin–orbit levels of a strained layer in the DFT code, 2 runs (20 atoms): 105 to 224 s each on 16 vCPUs (AMD EPYC, Intel Xeon).", "r²SCAN relaxation of the superlattice (120 atoms): 220 s on 16 vCPUs (AMD EPYC)."]}